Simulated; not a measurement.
{"formula": "Cu4Zn5Ga", "space_group": "C2/m", "property": "plasma frequency and Fermi velocity", "method": {"name": "r²SCAN", "program": "The DFT code and BoltzTraP2 26.3.1", "known_error": "In our tests on 28 metals, its plasma frequencies missed the measured ones by 13% in the median and were mostly too high, most of all in the magnets Fe and FeSn, at 1.7 and 2.6 times the measured."}, "notes": ["BoltzTraP2 interpolated the bands from 3248 irreducible k-points. The sums over the Fermi surface are at 300 K, without spin–orbit coupling. The plasma frequency is Drude's, unscreened. All electrons are taken to have one mean free path λ, which isn't calculated. Correlations that make electrons heavier are left out."], "structure": {"cell": {"a": 12.787, "b": 3.94, "c": 6.247, "beta": 119.4}, "sites": [["Cu", "4i", 0.177, 0, 0.4295], ["Cu", "4i", 0.4771, 0, 0.7162], ["Zn", "2a", 0, 0, 0], ["Zn", "4i", 0.3197, 0, 0.2633], ["Zn", "4i", 0.3332, 0, 0.8752], ["Ga", "2c", 0, 0, 0.5]], "relaxed_in": "r²SCAN", "starting_structure": "a calculated one from the Alexandria database"}, "values": {"plasma_frequency_eV": 6.99, "rms_fermi_velocity_1e5_m_per_s": 10.0, "resistivity_times_mean_free_path_1e-16_ohm_m2": 10.7, "lowest_plasma_frequency_eV": 5.75, "highest_plasma_frequency_eV": 7.88, "resistivity_times_mean_free_path_along_best_axis_1e-16_ohm_m2": 8.88, "resistivity_times_mean_free_path_along_worst_axis_1e-16_ohm_m2": 14.9}, "ground_state": {"method": "r²SCAN", "program": "dft", "energy_above_hull_meV_per_atom": 68, "magnetic_order": "none"}, "notes_on_the_results": {"notes": ["The plasma frequency is 7.88 eV along b, 7.17 at 8° from c and 5.75 at 8° from the normal to the bc plane, with a root mean square of 6.99. On their own k-mesh, these sums have 0.25 states per eV and atom at the Fermi level.", "The resistivity times λ is 8.88 × 10⁻¹⁶ Ω m² along b, 9.88 at 6° from c and 14.9 at 6° from the normal to the bc plane, with a harmonic mean of 10.7."]}, "run_times": {"this_property": ["r²SCAN single point with band energies, 9 runs (10 atoms, 320 k-points): from 11 s (bands at 152 k-points) to 29 s (bands at 1,130 k-points) on 16 vCPUs (AMD EPYC), summing to 3.1 min.", "BoltzTraP2, band interpolation and Boltzmann transport, 3 runs (10 atoms, 6 bands): from 10 s (152 irreducible k-points) to 14 s (1,130 irreducible k-points) on 4 vCPUs (Intel Xeon), summing to 36 s.", "BoltzTraP2, band interpolation and Boltzmann transport (10 atoms, 6 bands, 3,248 irreducible k-points): 43 s on 32 vCPUs (AMD EPYC).", "Together these used 75 vCPU-minutes."]}}